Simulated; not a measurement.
{"formula": "Zr4RuCu3", "space_group": "P4/mmm", "property": "electric field gradients and quadrupole couplings", "method": {"name": "r²SCAN", "program": "dft", "known_error": "In our tests on 74 crystals, 83 quadrupole couplings of various elements lay typically 10% from the measured ones, and within 25% four times in five, though small ones can be far off."}, "notes": ["The gradients are for atoms at rest. Vzz is the tensor's principal value of largest size. A coupling is the size of eQVzz/h, for the isotope's tabulated quadrupole moment Q (Stone, IAEA, INDC(NDS)-0833, 2021). A site's number counts its element's sites in the structure's order."], "caution": "Some of these results are doubtful; see the notes after them.", "structure": {"cell": {"a": 4.598, "c": 6.538}, "sites": [["Zr", "4i", 0, 0.5, 0.2496], ["Ru", "1a", 0, 0, 0], ["Cu", "1b", 0, 0, 0.5], ["Cu", "1c", 0.5, 0.5, 0], ["Cu", "1d", 0.5, 0.5, 0.5]], "relaxed_in": "r²SCAN", "starting_structure": "a calculated one from the Alexandria database"}, "values": {"sites": {"Zr": {"Vzz_1e21_V_per_m2": 2.1, "asymmetry": 0.45, "isotope": "91Zr", "quadrupole_coupling_size_MHz": 8.92, "highest_NQR_line_MHz": 2.58}, "Ru": {"Vzz_1e21_V_per_m2": -2.64, "asymmetry": 0.0, "isotope": "101Ru", "quadrupole_coupling_size_MHz": 29.3, "highest_NQR_line_MHz": 8.79}, "Cu1": {"Vzz_1e21_V_per_m2": 1.41, "asymmetry": 0.0, "Vzz_axis": "along c", "isotope": "63Cu", "quadrupole_coupling_size_MHz": 7.49, "highest_NQR_line_MHz": 3.74}, "Cu2": {"Vzz_1e21_V_per_m2": -1.42, "asymmetry": 0.0, "Vzz_axis": "along c", "isotope": "63Cu", "quadrupole_coupling_size_MHz": 7.56, "highest_NQR_line_MHz": 3.78}, "Cu3": {"Vzz_1e21_V_per_m2": 0.27, "asymmetry": 0.0, "Vzz_axis": "along c", "isotope": "63Cu", "quadrupole_coupling_size_MHz": 1.43, "highest_NQR_line_MHz": 0.716}}}, "ground_state": {"method": "r²SCAN", "program": "dft", "energy_above_hull_meV_per_atom": 56, "magnetic_order": "none"}, "notes_on_the_results": {"notes": ["At Cu3, a coarser mesh of k-points changes the gradient by 5%.", "By Löwdin's projections, Cu1's d orbitals hold 9.65 electrons, and dxy + dx²−y² − (dxz + dyz)/2 − dz² is 0.00, with z along the axis of Vzz; Cu2's d orbitals hold 9.66 electrons, and dxy + dx²−y² − (dxz + dyz)/2 − dz² is −0.01, with z along the axis of Vzz; Cu3's d orbitals hold 9.65 electrons, and dxy + dx²−y² − (dxz + dyz)/2 − dz² is −0.01, with z along the axis of Vzz. These counts move charge from anions to cations, so they compare only between sites with like neighbours, and to about 0.03 electron. A positive imbalance makes Vzz more positive, but uneven p orbitals, which aren't counted, often outweigh it.", "At Zr and Ru, a coarser mesh of k-points may change the gradient by up to a quarter, or by 0.04 × 10²¹ V/m² where it is small."]}, "run_times": {"this_property": ["r²SCAN single point with electric field gradients (8 atoms, 2,916 k-points): 18 s on 16 vCPUs (AMD EPYC).", "r²SCAN single point with electric field gradients (8 atoms, 1,372 k-points): 35 s on 4 vCPUs (AMD EPYC).", "r²SCAN single point (8 atoms, 640 k-points): 27 s on 4 vCPUs (AMD EPYC).", "Together these used 8.9 vCPU-minutes."]}}